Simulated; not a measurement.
{"formula": "Au5Sb", "space_group": "P-62m", "property": "electric field gradients and quadrupole couplings", "method": {"name": "r²SCAN", "program": "dft", "known_error": "These runs use's own PAW data, which differ from the ground state's."}, "notes": ["The gradients are for atoms at rest. Vzz is the tensor's principal value of largest size. A coupling is the size of eQVzz/h, for the isotope's tabulated quadrupole moment Q (Stone, IAEA, INDC(NDS)-0833, 2021). A site's number counts its element's sites in the structure's order.", "Spin–orbit coupling is left out, which can move the gradients at and beside Au and Sb. In our tests it moved some heavy elements' by next to nothing, and Bi's in Bi₂Se₃ by over half."], "caution": "Some of these results are doubtful; see the notes after them.", "structure": {"cell": {"a": 5.267, "c": 4.686}, "sites": [["Au", "2c", "1/3", "2/3", 0], ["Au", "3g", 0.3455, 0, 0.5], ["Sb", "1a", 0, 0, 0]], "relaxed_in": "r²SCAN", "starting_structure": "a calculated one from the Alexandria database"}, "values": {"sites": {"Au1": {"Vzz_1e21_V_per_m2": -10.2, "asymmetry": 0.0, "Vzz_axis": "along c", "isotope": "197Au", "quadrupole_coupling_size_MHz": 134, "highest_NQR_line_MHz": 67.2}, "Au2": {"Vzz_1e21_V_per_m2": -5.78, "asymmetry": 0.68, "Vzz_axis": "at right angles to c (towards a neighbouring Au)", "isotope": "197Au", "quadrupole_coupling_size_MHz": 76.5, "highest_NQR_line_MHz": 41.1}, "Sb": {"Vzz_1e21_V_per_m2": -5.36, "asymmetry": 0.0, "isotope": "121Sb", "quadrupole_coupling_size_MHz": 70.4, "highest_NQR_line_MHz": 21.1}}}, "ground_state": {"method": "r²SCAN", "program": "dft", "energy_above_hull_meV_per_atom": 83, "magnetic_order": "none"}, "notes_on_the_results": {"notes": ["By Löwdin's projections in the DFT code, Au1's d orbitals hold 9.75 electrons, and dxy + dx²−y² − (dxz + dyz)/2 − dz² is −0.01, with z along the axis of Vzz; Au2's d orbitals hold 9.76 electrons, and dxy + dx²−y² − (dxz + dyz)/2 − dz² is −0.03, with z along the axis of Vzz. These counts move charge from anions to cations, so they compare only between sites with like neighbours, and to about 0.03 electron. A positive imbalance makes Vzz more positive, but uneven p orbitals, which aren't counted, often outweigh it.", "The gradient at Au1 and Au2 is less sure than the known error says. Those of linear gold(I) were 11 to 38% too small, and those of square-planar gold(III) up to 1.9 mm/s off, most of all where the measured one is near zero.", "At Sb, a coarser mesh of k-points may change the gradient by up to a quarter, or by 0.04 × 10²¹ V/m² where it is small."]}, "run_times": {"this_property": ["r²SCAN single point with electric field gradients (6 atoms, 4,608 k-points): 85 s on 4 vCPUs (Intel Xeon).", "r²SCAN single point with electric field gradients on a coarser k-mesh as a check (6 atoms, 2,016 k-points): 29 s on 4 vCPUs (Intel Xeon).", "r²SCAN single point (6 atoms, 1,100 k-points): 23 s on 4 vCPUs (AMD EPYC).", "Together these used 9.1 vCPU-minutes."]}}